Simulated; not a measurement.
{"formula": "BaCrCl4", "space_group": "C2/m", "property": "electric field gradients and quadrupole couplings", "method": {"name": "r²SCAN+U+rVV10 (U = 1 eV on Cr)", "program": "dft", "known_error": "In our tests on 74 crystals, none a known magnet or with a U, 83 quadrupole couplings lay typically 10% from the measured ones, but small ones can be far off, and in four salts with nearly degenerate d orbitals Fe's Mössbauer splittings were mostly 1.6 to 3 times too large."}, "notes": ["The gradients are for atoms at rest. Vzz is the tensor's principal value of largest size. A coupling is the size of eQVzz/h, for the isotope's tabulated quadrupole moment Q (Stone, IAEA, INDC(NDS)-0833, 2021).", "The gradients are those of the magnetic state, whose order, uneven filling of the orbitals or slight distortion can give a site a gradient or an asymmetry that the structure's symmetry forbids. Where it makes a site's atoms differ, the largest is given. An NQR line leaves out the hyperfine field of that order, which would split it.", "The remaining notes are on the crystal's structure and ground state.", "In our tests on five chlorides and bromides, the gap in r²SCAN with a U was up to 1.5 eV too narrow.", "r²SCAN+U+rVV10 can choose the wrong magnetic order, or give one to a crystal that really has none."], "caution": "The crystal's structure or ground state is in some doubt; see the notes after the results.", "structure": {"cell": {"a": 7.501, "b": 7.003, "c": 6.826, "beta": 106.29}, "sites": [["Ba", "2a", 0, 0, 0], ["Cr", "2d", 0, 0.5, 0.5], ["Cl", "8j", 0.1691, 0.2615, 0.7237]], "relaxed_in": "r²SCAN+U+rVV10 (U = 1 eV on Cr)", "starting_structure": "a calculated one from the Alexandria database"}, "values": {"sites": {"Ba": {"Vzz_1e21_V_per_m2": -2.16, "asymmetry": 0.05, "isotope": "137Ba", "quadrupole_coupling_size_MHz": 12.3, "highest_NQR_line_MHz": 6.16}, "Cr": {"Vzz_1e21_V_per_m2": -0.21, "asymmetry": 0.3, "isotope": "53Cr", "quadrupole_coupling_size_MHz": 0.751, "highest_NQR_line_MHz": 0.381}, "Cl": {"Vzz_1e21_V_per_m2": 7.9, "asymmetry": 0.34, "Vzz_axis": "towards a neighbouring Cr", "isotope": "35Cl", "quadrupole_coupling_size_MHz": 15.6, "highest_NQR_line_MHz": 7.95}}}, "ground_state": {"method": "r²SCAN+U+rVV10", "program": "dft", "energy_above_hull_meV_per_atom": 57, "magnetic_order": "antiferromagnetic"}, "notes_on_the_results": {"notes": ["By Löwdin's projections, Cl's p orbital along the axis of Vzz holds 1.76 electrons, and the two across it 1.88 each on average. These counts move charge from anions to cations, so they compare only between sites with like neighbours, and to about 0.03 electron. In our tests an imbalance of under 0.2 electron followed the gradient poorly.", "The remaining notes are on the crystal's structure and ground state.", "The electrons with a U may settle in several states, and this is the lowest that a search found in this cell."]}, "run_times": {"this_property": ["r²SCAN+U+rVV10 single point with electric field gradients (12 atoms, 120 k-points, spin-polarised): 12 s on 16 vCPUs (AMD EPYC).", "r²SCAN+U+rVV10 single point (12 atoms, 120 k-points, spin-polarised): 40 s on 16 vCPUs (Intel Xeon).", "Together these used 14 vCPU-minutes."]}}